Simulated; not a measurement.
{"formula": "ScPTe", "space_group": "Pnma", "property": "optical response and colour of a metal", "method": {"name": "r²SCAN", "program": "dft", "known_error": "In our tests on 21 metals, its reflectance near 633 nm missed the measured one by 4 percentage points in the median, but by 19 to 28 in copper, TiN and AuAl₂, and in an earlier test by 38 in VN."}, "notes": ["The spectrum is that of independent particles, without local fields or spin–orbit coupling. The free electrons' damping isn't calculated, but taken as 0.1 eV. The transitions between bands are smeared by 0.1 eV, and their lifetimes, which would smooth peaks and dips, are left out.", "A reflectance is a flat surface's at normal incidence, and the colour is that of its mirror reflection in daylight. They and ε are means over polarisations. The film is free-standing and has that mean ε, and the sunlight is AM1.5G. The sphere is far smaller than the wavelength, and a value for a range is a mean over photon energy."], "caution": "Some of these results are doubtful; see the notes after them.", "structure": {"cell": {"a": 7.11, "b": 3.803, "c": 9.414}, "sites": [["Sc", "4c", 0.2408, 0.25, 0.1568], ["P", "4c", 0.089, 0.25, 0.4622], ["Te", "4c", 0.0809, 0.25, 0.8522]], "relaxed_in": "r²SCAN", "starting_structure": "a calculated one from the Alexandria database"}, "values": {"unscreened_plasma_energy_of_free_electrons_eV": null, "polarisation_of_plasmon_and_onset": "none, as they are those of the mean ε", "lowest_plasmon_eV": null, "interband_onset_eV": null, "reflectance_percent": {"450 nm": 50, "550 nm": 50, "633 nm": 48, "650 nm": 48}, "permittivity_at_633_nm": {"ε1": 19, "ε2": 17}, "interband_ε2": {"0.5 eV": 13, "0.75 eV": 9.0, "1 eV": 6.8, "1.25 eV": 13, "1.5 eV": 17, "2 eV": 18, "3 eV": 21, "5 eV": 12}, "colour_CIELAB": {"L*": 76, "a*": -1, "b*": 0, "C*": 1}, "sunlight_absorbed_by_an_opaque_piece_percent": 52, "daylight_through_a_10_nm_film_percent": 20, "width_of_hyperbolic_range_eV": 0.0, "absorption_of_a_small_sphere_in_water_um2_per_um3": {"400 to 700 nm": 8.0, "700 to 1350 nm": 2.1}, "mean_interband_ε2_from_800_to_2500_nm": 11}, "ground_state": {"method": "r²SCAN", "program": "dft", "energy_above_hull_meV_per_atom": 97, "magnetic_order": "none"}, "notes_on_the_results": {"notes": ["In this method it is a semimetal, whose few free carriers depend on how the Fermi level is smeared. Their plasma energy comes out about 0.4 eV (0.5 along a, 0.4 along b and 0.5 along c), which is too rough to count as a value, and the plasmon gets none either.", "Up to 8 eV, the mean ε₂ of the transitions between bands has a local peak of 22 at 2.4 eV. It is already over 1 at 0.3 eV, the lowest energy that is looked at, so no onset is given.", "At 633 nm, depending on the polarisation, it reflects 50% along a, 50% along b and 44% along c, a contrast of 6 points.", "The absorption of a small sphere of it in water has no strong, clear peak between 0.5 and 5 eV, but rises to 46 μm² per μm³ by 5 eV. The sphere's plasmon needs ε₁ near −3.5 and a small ε₂.", "From 3.17 eV to 4.25 eV, ε₁ is negative for one polarisation and positive for another. But to count as hyperbolic it has to be larger in size than ε₂ in both, and no such range is 0.05 eV wide. Within that stretch it comes nearest at 3.78 eV, where ε is 0.81 + 16i along a, −1.2 + 15i along b and 1.3 + 16i along c.", "The remaining notes are on the crystal's structure and ground state.", "The ground state's bands, in r²SCAN, touch or overlap only slightly, and that functional can close a real gap."]}, "run_times": {"this_property": ["r²SCAN single point with independent-particle optics (12 atoms, 120 k-points, 60-point k-mesh for the optics, 157 bands, k·p interpolation between the k-points): 1.9 min on 4 vCPUs (Intel Xeon)."]}}